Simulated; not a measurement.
{"formula": "C12H14Cl2", "space_group": "P2_1/c", "property": "orbital make-up of the electronic states", "method": {"name": "r²SCAN+rVV10, with Löwdin's projections of the states", "program": "our DFT code", "known_error": "In our tests on 61 crystals, our DFT code and VASP agreed within 0.05 eV on a centre and 1 point on a share nine times in ten, but another choice of orbitals often changes a share by 10 to 60% of itself, and typically moves a centre by 0.1 eV, or by 0.3 for an early metal's d and 0.7 for a metal's p."}, "notes": ["Our DFT code projects the states on free atoms' orbitals, made orthogonal by Löwdin's method, and our own script averages over energy, so counts and shares are approximate.", "A shell's centre is the mean energy of the middle 80% of its filled states, over all its element's atoms, and its marks are the means around their 10% and 90% points. Its count includes its share of the bonds, so a formally empty shell has one too.", "Energies are from the valence-band top, and states are counted down to −12 eV, or −17 for C 2p and Cl 3p. A shell may have gaps between its marks, so its centre is a mean and needn't be a level. Weight in a distant band can pull a mark far out, and the centre too.", "The shares of the highest filled and the lowest empty state are means over any states that are degenerate with them. Those within 0.3 eV can differ, since a flatter band nearby can outweigh that state.", "The rest of the states lies in shells that aren't named, such as most elements' outer s, or in no orbital, as between the atoms.", "The remaining notes are on the crystal's structure and ground state.", "In a crystal of molecules, the gap in r²SCAN+rVV10 was typically 35 to 45% narrower than by G₀W₀ in our tests."], "caution": "The crystal's structure or ground state is in some doubt; see the notes after the results.", "values": {"filled_shells": {"C 2p": {"electrons_per_atom": 3.1, "centre_eV": null, "lower_mark_eV": null, "upper_mark_eV": -2.3}, "H 1s": {"electrons_per_atom": 0.7, "centre_eV": -5.65, "lower_mark_eV": -9.8, "upper_mark_eV": -2.8}, "Cl 3p": {"electrons_per_atom": 5.1, "centre_eV": -4.08, "lower_mark_eV": -7.8, "upper_mark_eV": -2.4}}, "shares_within_0.3_eV_of_the_valence_band_top_percent": {"C 2p": 76, "Cl 3p": 13, "H 1s": 9, "the rest": 1}, "shares_within_0.3_eV_of_the_conduction_band_bottom_percent": {"C 2p": 83, "H 1s": 8, "Cl 3p": 4, "the rest": 5}, "shares_of_the_highest_filled_state_percent": {"C 2p": 75, "Cl 3p": 15, "H 1s": 9, "the rest": 1}, "shares_of_the_lowest_empty_state_percent": {"C 2p": 82, "H 1s": 10, "Cl 3p": 3, "the rest": 5}}, "structure": {"cell": {"a": 3.866, "b": 12.206, "c": 11.022, "beta": 100.57}, "sites": [["C", "4e", 0.0188, 0.0531, 0.0179], ["C", "4e", 0.2254, 0.0878, 0.1325], ["C", "4e", 0.278, 0.1918, 0.1731], ["C", "4e", 0.4206, 0.0107, 0.2277], ["C", "4e", 0.403, 0.5846, 0.1642], ["C", "4e", 0.5045, 0.2044, 0.2971], ["H", "4e", 0.1164, 0.6166, 0.5418], ["H", "4e", 0.1189, 0.5725, 0.145], ["H", "4e", 0.2413, 0.549, 0.7571], ["H", "4e", 0.2629, 0.7539, 0.2085], ["H", "4e", 0.3657, 0.2469, 0.3617], ["H", "4e", 0.3862, 0.0366, 0.8115], ["H", "4e", 0.5018, 0.0649, 0.4205], ["Cl", "4e", 0.1015, 0.1944, 0.5911]], "relaxed_in": "r²SCAN+rVV10", "starting_structure": "a measured one from the Crystallography Open Database"}, "ground_state": {"method": "r²SCAN+rVV10", "program": "our DFT code", "energy_above_hull_meV_per_atom": 140, "magnetic_order": "none"}, "notes_on_the_results": {"notes": ["Part of C 2p lies far down, among the s bands, which pull its lower mark down to −11.8 eV, and can pull its centre too, which comes out at −5.73 eV, so neither is given as a value.", "The remaining notes are on the crystal's structure and ground state.", "Its volume ends 10% smaller and its cell's a ends 7% shorter than in the measured structure from which it began. The calculation leaves out thermal and zero-point expansion."]}, "run_times": {"this_property": ["Our DFT code, r²SCAN+rVV10 single point with density of states (56 atoms, 63 k-points, 375-point k-mesh for the density of states): 71 s on 16 vCPUs (AMD EPYC)."]}}